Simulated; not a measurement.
{"formula": "PbPa2F11", "space_group": "Ibam", "property": "Bader charges", "method": {"name": "r²SCAN, with Bader's analysis of the density", "program": "our DFT code", "known_error": "In our tests on over 100 crystals, our DFT code's and VASP's mean charges of an element differed by 0.01 e in the median, and by about 0.3 e at most, in perchlorates, where our DFT code's match a calculation with all the electrons."}, "notes": ["A Bader charge is not an oxidation state: in a salt it's usually smaller, and in an alloy it also counts how the atoms share the space.", "Our own script averages the atoms' charges, and gives any maximum of the density on a bond between two like atoms of a non-metal or metalloid to those atoms.", "Electrons between the atoms, as in an electride, count as an atom's unless the density has a maximum there.", "The values leave out spin–orbit coupling.", "The remaining notes are on the crystal's structure and ground state.", "Few compounds of Pa have been made, so a missing competing phase is likelier than usual.", "A partly filled 5f shell has several states in r²SCAN, and a calculation can end in one that is up to 0.1 eV per atom above the lowest, with another gap and another ranking of the magnetic orders.", "r²SCAN can give a metal moments that are too large, or that the real one lacks, and can choose the wrong order."], "caution": "The crystal's structure or ground state is in some doubt; see the notes after the results.", "values": {"mean_charges_e": {"Pb": 1.71, "Pa": 3.15, "F": -0.73}, "mean_basin_volumes_Å3": {"Pb": 20.6, "Pa": 16.3, "F": 16.4}}, "structure": {"cell": {"a": 8.542, "b": 10.661, "c": 11.596}, "sites": [["Pb", "4a", 0, 0, 0.25], ["Pa", "8j", 0.1457, 0.3189, 0], ["F", "4d", 0.5, 0, 0], ["F", "8j", 0.1297, 0.7157, 0], ["F", "16k", 0.0962, 0.1877, 0.1354], ["F", "16k", 0.2346, 0.0749, 0.3702]], "relaxed_in": "r²SCAN", "starting_structure": "a calculated one from the Alexandria database"}, "ground_state": {"method": "r²SCAN", "program": "our DFT code", "energy_above_hull_meV_per_atom": 25, "magnetic_order": "ferromagnetic", "kind_of_order_is_decided_in_this_method": false}, "notes_on_the_results": {"notes": ["The basins leave out 11% of the cell, where the density is under 0.001 electrons per bohr³.", "The remaining notes are on the crystal's structure and ground state.", "The ground state's moments on protactinium are the spins alone, without the orbital moments that spin–orbit coupling brings. The real moments on protactinium, and their order, may be quite different, or they may vanish.", "The magnetic order is undecided, since the lowest states are too close to rank with confidence.", "The ground state's Fermi level lies less than 0.1 eV above a gap of about 3.5 eV, with 2 electrons between them for every 28 atoms, and less than 0.1 eV below a gap of about 0.7 eV, with 2 holes between them for every 28 atoms. r²SCAN puts the filled 5f levels of protactinium too high and the empty ones too low, which can close a gap, and then makes its magnetic order unreliable. Such salts are usually insulators, so the real crystal may well have a gap."]}, "run_times": {"this_property": ["Our DFT code, r²SCAN single point with Bader charges (28 atoms, 192 k-points, spin-polarised): 1.9 min on 16 vCPUs (Intel Xeon)."]}}